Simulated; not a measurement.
{"formula": "TiIrZn2", "space_group": "P2_1/m", "property": "plasma frequency and Fermi velocity", "method": {"name": "r²SCAN", "program": "The DFT code and BoltzTraP2 26.3.1", "known_error": "In our tests on 28 metals, its plasma frequencies missed the measured ones by 13% in the median and were mostly too high, most of all in the magnets Fe and FeSn, at 1.7 and 2.6 times the measured."}, "notes": ["BoltzTraP2 interpolated the bands from 495 irreducible k-points. The sums over the Fermi surface are at 300 K, without spin–orbit coupling. The plasma frequency is Drude's, unscreened. All electrons are taken to have one mean free path λ, which isn't calculated. Correlations that make electrons heavier are left out."], "structure": {"cell": {"a": 5.335, "b": 4.253, "c": 5.425, "beta": 111.27}, "sites": [["Ti", "2e", 0.1296, 0.25, 0.3646], ["Ir", "2e", 0.6479, 0.25, 0.3754], ["Zn", "2e", 0.1984, 0.25, 0.8806], ["Zn", "2e", 0.6788, 0.25, 0.8644]], "relaxed_in": "r²SCAN", "starting_structure": "a calculated one from the Alexandria database"}, "values": {"plasma_frequency_eV": 3.92, "rms_fermi_velocity_1e5_m_per_s": 4.76, "resistivity_times_mean_free_path_1e-16_ohm_m2": 16.7, "lowest_plasma_frequency_eV": 2.82, "highest_plasma_frequency_eV": 5.21, "resistivity_times_mean_free_path_along_best_axis_1e-16_ohm_m2": 11.0, "resistivity_times_mean_free_path_along_worst_axis_1e-16_ohm_m2": 29.1}, "ground_state": {"method": "r²SCAN", "program": "dft", "energy_above_hull_meV_per_atom": 40, "magnetic_order": "none"}, "notes_on_the_results": {"notes": ["The plasma frequency is 5.21 eV at 11° from [101], 3.34 at 10° from [10−1] and 2.82 along b, with a root mean square of 3.92. On their own k-mesh, these sums have 0.37 states per eV and atom at the Fermi level.", "The resistivity times λ is 11.0 × 10⁻¹⁶ Ω m² at 17° from the normal to the bc plane, 18.3 at 17° from c and 29.1 along b, with a harmonic mean of 16.7.", "The remaining notes are on the crystal's structure and ground state.", "Another structure of this formula, one from Alexandria in space group Pmmn, lies 35 meV per atom below the crystal."]}, "run_times": {"this_property": ["r²SCAN single point with band energies, 3 runs (8 atoms, 400 k-points): from 9 s (bands at 185 k-points) to 11 s (bands at 495 k-points) on 16 vCPUs, summing to 29 s.", "BoltzTraP2, band interpolation and Boltzmann transport, 2 runs (8 atoms, 5 bands): 6 s (185 irreducible k-points) and 6 s (495 irreducible k-points) on 4 vCPUs (Intel Xeon).", "Together these used 8.5 vCPU-minutes."]}}